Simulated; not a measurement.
{"formula": "Co3B7O13Br", "space_group": "F222", "property": "band gap", "method": {"name": "HSE06, without phonons or spin–orbit coupling", "program": "dft", "known_error": "In our tests on 44 magnetic insulators of 3d metals, HSE06 missed the measured gap, mostly an edge of absorption, by 0.7 eV on average, and was usually too wide."}, "notes": ["HSE06's band edges were sought on its k-mesh, at points where the ground state's bands lie at or near their edges, and where its own levels pointed to a narrower gap. So a place that symmetry doesn't fix is usually taken from those bands, and is only rough.", "Excitations within a partly filled d shell can absorb light far below this gap.", "Coordinates of k are in the reciprocal axes of the conventional cell.", "The remaining notes are on the crystal's structure and ground state.", "r²SCAN+U can choose the wrong magnetic order, or give one to a crystal that really has none.", "With a U, an order of the d orbitals can distort a crystal far more than it really does."], "caution": "The crystal's structure or ground state is in some doubt; see the notes after the results.", "structure": {"cell": {"a": 12.067, "b": 12.085, "c": 12.095}, "sites": [["Co", "8e", 0.2411, 0, 0], ["Co", "8f", 0, 0.2646, 0], ["Co", "8g", 0, 0, 0.242], ["B", "8h", 0.25, 0.25, 0.0002], ["B", "8i", 0.25, 0.5004, 0.25], ["B", "8j", 0.0003, 0.25, 0.25], ["B", "16k", 0.17, 0.1693, 0.33], ["B", "16k", 0.1695, 0.1704, 0.8304], ["O", "4c", 0.25, 0.25, 0.25], ["O", "4d", 0.25, 0.25, 0.75], ["O", "16k", 0.0697, 0.1532, 0.7694], ["O", "16k", 0.0702, 0.2304, 0.3469], ["O", "16k", 0.1528, 0.0695, 0.269], ["O", "16k", 0.1525, 0.2311, 0.9304], ["O", "16k", 0.2304, 0.0702, 0.847], ["O", "16k", 0.2309, 0.1525, 0.4301], ["Br", "4a", 0, 0, 0], ["Br", "4b", 0, 0, 0.5]], "relaxed_in": "r²SCAN+U (U = 2.3 eV on Co)", "starting_structure": "a calculated one from the Materials Cloud three-dimensional crystals database, as copied in the data set Massive Atomic Diversity"}, "values": {"band_gap_eV": 4.83, "gap_type": "indirect, but nearly direct", "valence_top_at": "zone-boundary point k = (1, 0, 0)", "conduction_bottom_at": "near k = (0.4, 0.4, 0.27)", "least_direct_gap_eV": 4.86, "least_direct_gap_at": "near k = (0.56, 0.01, 0.08)", "sizes_of_the_largest_moments_within_atomic_spheres_μB": {"Co": 2.62}}, "ground_state": {"method": "r²SCAN+U", "program": "dft", "energy_above_hull_meV_per_atom": 9, "band_gap_eV": 3.8, "magnetic_order": "antiferromagnetic"}, "notes_on_the_results": {"notes": ["The remaining notes are on the crystal's structure and ground state.", "The crystal's relaxation began in space group F-43c with 48 atoms in the primitive cell, and didn't keep that symmetry.", "The crystal lies 9 meV per atom above another structure of this formula, in space group Pca2_1."]}, "run_times": {"this_property": ["HSE06 single point with band energies (48 atoms, 16 k-points, bands at 6 k-points, spin-polarised): 4.7 min on 16 vCPUs (AMD EPYC)."]}}